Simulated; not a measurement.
{"formula": "RbTl3Br6", "space_group": "P2_1/c", "property": "band gap", "method": {"name": "HSE06, without phonons or spin–orbit coupling, but for the values that name the coupling", "program": "dft", "known_error": "In our tests on 150 semiconductors to which it gave 1 to 4 eV, HSE06 missed the measured gap by 0.3 eV on average, and was up to about 1 eV too narrow in ionic ones."}, "notes": ["HSE06's band edges were sought on its k-mesh, at points where the ground state's bands lie at or near their edges, and where its own levels pointed to a narrower gap. So a place that symmetry doesn't fix is usually taken from those bands, and is only rough.", "The change that spin–orbit coupling makes to the gap is from HSE06 made self-consistent with it.", "Coordinates of k are in the reciprocal axes of the conventional cell."], "values": {"band_gap_eV": 2.28, "gap_type": "indirect", "valence_top_at": "near k = (0.17, 0.04, 0.25)", "conduction_bottom_at": "zone-boundary point k = (0.5, 0.5, −0.5)", "least_direct_gap_eV": 2.37, "least_direct_gap_at": "near k = (0.17, 0.04, 0.25)", "band_gap_with_spin_orbit_eV": 2.26, "least_direct_gap_with_spin_orbit_eV": 2.36}, "structure": {"cell": {"a": 7.399, "b": 8.723, "c": 12.486, "beta": 120.08}, "sites": [["Rb", "2a", 0, 0, 0], ["Tl", "2d", 0.5, 0, 0.5], ["Tl", "4e", 0.1934, 0.0898, 0.7414], ["Br", "4e", 0.1434, 0.1549, 0.4587], ["Br", "4e", 0.2753, 0.7297, 0.4105], ["Br", "4e", 0.4282, 0.0804, 0.2691]], "relaxed_in": "r²SCAN+rVV10", "starting_structure": "a calculated one from the Alexandria database"}, "ground_state": {"method": "r²SCAN+rVV10", "program": "dft", "energy_above_hull_meV_per_atom": 31, "band_gap_eV": 1.75, "band_gap_with_spin_orbit_eV": 1.73, "magnetic_order": "none"}, "run_times": {"this_property": ["HSE06 single point with band energies (20 atoms, 12 k-points, bands at 7 k-points): 58 s on 32 vCPUs (Intel Xeon).", "HSE06 single point with band energies (20 atoms, 6 k-points, bands at 2 k-points): 18 s on 16 vCPUs (Intel Xeon).", "HSE06+SOC single point with band energies (20 atoms, 6 k-points, bands at 2 k-points): 2.5 min on 32 vCPUs (Intel Xeon).", "Together these used 1.9 vCPU-hours."]}}